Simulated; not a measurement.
{"formula": "Cs3LaSb2O6", "space_group": "P-3m1", "property": "Bader charges", "method": {"name": "r²SCAN, with Bader's analysis of the density", "program": "our DFT code", "known_error": "In our tests on over 100 crystals, our DFT code's and VASP's mean charges of an element differed by 0.01 e in the median, and by about 0.3 e at most, in perchlorates, where our DFT code's match a calculation with all the electrons."}, "notes": ["A Bader charge is not an oxidation state: in a salt it's usually smaller, and in an alloy it also counts how the atoms share the space.", "Our own script averages the atoms' charges, and gives any maximum of the density on a bond between two like atoms of a non-metal or metalloid to those atoms.", "The values leave out spin–orbit coupling.", "The remaining notes are on the crystal's structure and ground state.", "The gap in r²SCAN is typically 20 to 30% too narrow, by our tests."], "values": {"mean_charges_e": {"Cs": 0.82, "La": 2.21, "Sb": 1.7, "O": -1.34}, "mean_basin_volumes_Å3": {"Cs": 35.0, "La": 18.8, "Sb": 28.9, "O": 16.8}}, "structure": {"cell": {"a": 6.403, "c": 7.954}, "sites": [["Cs", "1a", 0, 0, 0], ["Cs", "2d", "1/3", "2/3", 0.3327], ["La", "1b", 0, 0, 0.5], ["Sb", "2d", "1/3", "2/3", 0.7914], ["O", "6i", 0.1784, 0.8216, 0.6772]], "relaxed_in": "r²SCAN", "starting_structure": "a calculated one from the Alexandria database"}, "ground_state": {"method": "r²SCAN", "program": "our DFT code", "energy_above_hull_meV_per_atom": 0, "magnetic_order": "none"}, "run_times": {"this_property": ["Our DFT code, r²SCAN single point with Bader charges (12 atoms, 144 k-points): 30 s on 4 vCPUs (Intel Xeon)."]}}